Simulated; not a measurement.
{"formula": "CuPF6", "space_group": "Fm-3m", "property": "band gap under pressure", "method": {"name": "r²SCAN, from cells of slightly less and more volume with the shape and atoms relaxed, at 0 K", "program": "dft", "known_error": "In our tests of r²SCAN on nine mostly stiff crystals without moments, the gap's dE/d ln V was on average 1.0 eV from the measured one and its dE/dP 7 meV per GPa, though a soft crystal's error per GPa can be many times that."}, "notes": ["The remaining notes are on the crystal's structure and ground state.", "r²SCAN puts Cu's and Ag's filled d levels too high, so such a compound's gap is typically 1 to 2 eV too narrow, and can close."], "caution": "Some of these results are doubtful; see the notes after them.", "structure": {"cell": {"a": 7.663}, "sites": [["Cu", "4a", 0, 0, 0], ["P", "4b", 0.5, 0.5, 0.5], ["F", "24e", 0.2886, 0, 0]], "relaxed_in": "r²SCAN", "starting_structure": "a calculated one from the Alexandria database"}, "values": {"gap_slope_with_pressure_meV_per_GPa": -12.5, "gap_slope_with_log_volume_eV": 0.54, "least_direct_gap_slope_with_log_volume_eV": 0.54, "hydrostatic_bulk_modulus_GPa": 43.0}, "ground_state": {"method": "r²SCAN", "program": "dft", "energy_above_hull_meV_per_atom": 106, "band_gap_eV": 1.37, "magnetic_order": "none"}, "notes_on_the_results": {"notes": ["With 2% less and more volume (steps of 0.02 in ln V), and the shape and atoms relaxed, the pressure changes by +0.93 and −0.79 GPa, which is a bulk modulus of 43.0 GPa.", "The r²SCAN gap changes by −9 meV when squeezed and by +12 meV when stretched, so dE/d ln V is 0.54 eV and dE/dP is −12.5 meV per GPa.", "The gap stays direct, so the least direct gap has nearly the same slope.", "A slope of under 1 eV in the volume is within the method's error, so even its sign is unsure."]}, "run_times": {"this_property": ["r²SCAN relaxation in a fixed cell, 3 runs (8 atoms, 7×7×7 k-mesh): from 6 s (4 steps) to 18 s (1 step) on 4 vCPUs, summing to 41 s.", "r²SCAN single point with band energies, 3 runs (8 atoms, 5×5×5 k-mesh, bands at 21 k-points): 4 to 15 s each on 4 vCPUs, summing to 23 s.", "Together these used 4.3 vCPU-minutes."]}}